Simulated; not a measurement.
{"subject": "A step of wet etching: the Si–N bond of Si(OH)₃–NHSi(OH)₃, attacked in water by H₃O⁺ (hydrolysis), with 3 further water molecules", "context": "The cluster is a free molecule that stands for one site of silicon nitride, with no lattice to hold it. The etchant is met in acid baths. Clusters and etchants are crossed systematically, so this needn't be a workable etch, and one step's rate isn't a film's etch rate.", "cluster_smiles": "O[Si](O)(O)[NH:2][Si:1](O)(O)O", "etchant_smiles": "[OH3+:3]", "numbered_atoms": "1 is the centre, 2 leaves it, and 3 or an atom like it attacks. Protons on N, O, S and halogens are free to move, so the names are of the starting forms.", "total_charge": 1, "method": {"search": "A learned potential (OrbMol-v2), with a correction for the solvent that we fitted to DFT, searched at random for the complexes, intermediates and saddles, with protons passing directly or by way of the other molecules. It kept only paths on which the named etchant breaks the named bond, though a water may bind the centre too, and which leave the cluster's other bonds whole. So an attack by another of the molecules, on another bond or on a capping group may be faster. Most of that search ran on a quicker network that we taught to copy the potential, which then refined the lowest. All structures are closed shells, so no path by way of radicals, or of the solid's own electrons and holes, was searched.", "structures_and_vibrations": "B3LYP-D4 in PySCF, in a C-PCM continuum of water with SMD's radii (but at least 2 Å for metals), then converged the lowest candidates, followed each saddle downhill to both its ends by relaxations in short steps, and gave the vibrations, by differences of its forces. Its basis is def2-SVP on H to F, and def2-TZVP on heavier atoms without the main groups' f functions, with diffuse functions on N, chalcogens and halogens. Every structure, vibration and energy here is from DFT or beyond. ", "energies": "Final energies are single points by PySCF, in the def2-TZVPD basis with density fitting, in SMD's continuum of water at 25 °C, with SMD18's radii for Br and I and at least 2 Å for each metal. Elements past Kr have def2's scalar-relativistic core potentials, and there is no other relativity, no spin–orbit coupling and no counterpoise correction. The second continuum is C-PCM, with 1.2 times the van der Waals radii (1.32 Å for H, and at least 2.4 Å for metals) and no surface tensions. The values in a vacuum are on the same structures. There most ions with two or more negative charges don't bind their last electrons, which only the basis holds in. CCSD(T) is a composite estimate of its basis limit in a vacuum, with ωB97M-V's solvation energy added: Hartree–Fock in quadruple zeta, MP2's correlation extrapolated from triple and quadruple zeta (both by PySCF), and Psi4's DLPNO-CCSD(T) less its local MP2 in triple zeta, with its normal cut-offs, but for a tight one on pairs and looser ones on triples. The bases are jun-cc-pV(n+d)Z for H, B to F and Al to Cl, cc-pwCVnZ for the d block, and aug-cc-pwCVnZ less its highest diffuse shell for the heavier p block, with core potentials from Cu on. The d block's outer cores and the heavier p block's d shells are correlated, and other cores are frozen. On 14 small reactions of ours, the local approximation was 0.014 eV (0.6% of their mean size) from canonical CCSD(T) on average, and at most 0.04 eV (3%), and bound every complex a little too weakly.", "charges_and_bond_orders": "Charges, Wiberg's bond orders (both in intrinsic atomic orbitals) and frontier levels are ωB97M-V's in SMD. Atoms are numbered by their lines in that point's own structure, and angles are in degrees.", "free_energies": "A free energy adds to each method's energy the zero-point and thermal terms of a rigid rotor and harmonic oscillator, with Grimme's free-rotor entropy for soft modes, at 1 mol/L. Each state is the lowest arrangement that was found for it, with no symmetry number or entropy of conformers, so values are for one bond. Changes of conformer and of hydrogen bonds, the moves of protons away from an intermediate's centre or within the reactants' and products' complexes, and a metal's uptake of water are all taken to be fast.", "barriers_and_rates": "The barrier is the largest rise in free energy along the path, from the separate reactants, their complex, or any intermediate that is reached before that rise's top. B3LYP-D4, with estimated thermal terms, judges which minima off the path are so reached. But where such a minimum seemed deep enough to raise the barrier, and its way in lay within about 30 kJ/mol of that top, ωB97M-V at 25 °C settles it for all methods. Every method's barrier is along the path that is lowest by ωB97M-V, which needn't be its own lowest. Rates are Eyring's, with no tunnelling or recrossing. The continuum is that of pure water at 25 °C at every temperature, which is a rough stand-in for a hot or concentrated bath, and its own entropy is counted in the energy. Bringing molecules together costs a gas's entropy here, so a barrier from the separate reactants probably grows too fast with temperature, by roughly 15 kJ/mol in 100 K, and these rates give no reliable activation energy."}, "known_errors": "These calculations missed their check against measurements, in every method. On 31 measured rates of molecules in water, ωB97M-V's barriers are 13 kJ/mol (17%) off on average, which is over a hundredfold in rate. It orders 49 of 53 clearly different pairs of molecules' rates rightly, but its differences are about as far off as the measured ones are large. Against 19 etch rates of Si, Ge and their compounds, each taken as one site's barrier, it's 27 kJ/mol (30%) off, and orders only 16 of 21 clear pairs rightly, so it doesn't predict selectivities. Its 22 activation energies are 30 kJ/mol (51%) too low on average. No molecule tested an oxidation, fluoride's attack on Si, or any bond of Si or Ge but Si–O, and nothing tested HfO₂, ZrO₂, a low-k film or any III–V compound but AlN. For Si–N bonds, ωB97M-V's barriers are 38 kJ/mol (40%) too low on average against six etch rates of silicon nitride, and they wrongly make it faster than silica in dilute HF. Water's own path also runs in such a bath, so a barrier above water's doesn't mean that this etchant slows the step. In our own tests, three new searches in place of the one, with an earlier and less thorough way of following them up, moved 102 barriers by 4 kJ/mol (6%) on average, 13 of them by over 10, and by at most 26. Converging and vibrating the structures again in a triple-zeta basis on every atom moved 21 smaller cases' barriers by 1.2 kJ/mol (1.4%) on average, and by at most 4. The forces leave out the grid's response. Adding it, on a finer grid, moved 34 structures' free energies by 0.3 kJ/mol on average (0.4% of a typical barrier), and by at most 3.", "separate_reactants": {"about": "The zero of every level is the cluster alone at 1 mol/L, and the etchant together with its waters at 1 mol/L, each in the continuum.", "cluster": {"centre": "Si6", "centre's_charge": 1.92, "centre's_neighbours": [{"atoms": "Si6–N5", "group": "NH(Si), which leaves", "length_ang": 1.708, "bond_order": 0.77, "charge": -1.23, "hydrogen_bonds_accepted": 0}, {"atoms": "Si6–O7", "group": "OH", "length_ang": 1.647, "bond_order": 0.72, "charge": -0.89, "hydrogen_bonds_accepted": 1, "angle_from_the_leaving_atom": 103}, {"atoms": "Si6–O8", "group": "OH", "length_ang": 1.639, "bond_order": 0.75, "charge": -0.91, "hydrogen_bonds_accepted": 0, "angle_from_the_leaving_atom": 115}, {"atoms": "Si6–O9", "group": "OH", "length_ang": 1.639, "bond_order": 0.75, "charge": -0.91, "hydrogen_bonds_accepted": 0, "angle_from_the_leaving_atom": 114}], "highest_filled_eV": -10.229, "lowest_empty_eV": 0.48, "imaginary_modes_counted_as_real_per_cm": ["21i"]}, "etchant_with_its_waters": {"molecules": "H₃O⁺ + 3 H₂O", "highest_filled_eV": -12.24, "imaginary_modes_counted_as_real_per_cm": ["30i"]}}, "mechanism": "associative: the centre takes a new group, and the bond breaks afterwards", "lowest_path_found": [{"point": "the reactants' complex", "molecules": "Si₂H₈NO₆⁺ + 4 H₂O", "free_energy_at_25_C_kJ_per_mol": {"ωB97M-V": 19.0, "PBE0-D3(BJ)": 14.3, "r²SCAN-D4": 13.0, "LC-ωPBE-D3(BJ)": 21.8, "ωB97M-V in C-PCM": 15.4}, "energy_without_thermal_terms_by_ωB97M-V_kJ_per_mol": -57.6, "centre": "Si6", "centre's_charge": 1.93, "centre's_neighbours": [{"atoms": "Si6–N5", "group": "NH₂(Si), which leaves", "length_ang": 1.845, "bond_order": 0.53, "charge": -1.0, "hydrogen_bonds_accepted": 0}, {"atoms": "Si6–O7", "group": "OH", "length_ang": 1.609, "bond_order": 0.82, "charge": -0.92, "hydrogen_bonds_accepted": 0, "angle_from_the_leaving_atom": 109}, {"atoms": "Si6–O8", "group": "OH", "length_ang": 1.613, "bond_order": 0.81, "charge": -0.92, "hydrogen_bonds_accepted": 0, "angle_from_the_leaving_atom": 106}, {"atoms": "Si6–O9", "group": "OH", "length_ang": 1.611, "bond_order": 0.81, "charge": -0.92, "hydrogen_bonds_accepted": 0, "angle_from_the_leaving_atom": 106}]}, {"point": "saddle 1", "what": "Between the two ends of its descents, Si6–O13 forms.", "unstable_mode_per_cm": "119i", "that_mode_mostly_changes": ["Si6–O13"], "free_energy_at_25_C_kJ_per_mol": {"ωB97M-V": 38.4, "PBE0-D3(BJ)": 41.7, "r²SCAN-D4": 37.2, "LC-ωPBE-D3(BJ)": 44.1, "ωB97M-V in C-PCM": 29.1}, "energy_without_thermal_terms_by_ωB97M-V_kJ_per_mol": -39.6, "centre": "Si6", "centre's_charge": 1.88, "centre's_neighbours": [{"atoms": "Si6–N5", "group": "NH₂(Si), which leaves", "length_ang": 1.879, "bond_order": 0.52, "charge": -0.97, "hydrogen_bonds_accepted": 0}, {"atoms": "Si6–O7", "group": "OH", "length_ang": 1.64, "bond_order": 0.74, "charge": -0.89, "hydrogen_bonds_accepted": 1, "angle_from_the_leaving_atom": 95}, {"atoms": "Si6–O8", "group": "OH", "length_ang": 1.621, "bond_order": 0.81, "charge": -0.91, "hydrogen_bonds_accepted": 0, "angle_from_the_leaving_atom": 96}, {"atoms": "Si6–O9", "group": "OH", "length_ang": 1.629, "bond_order": 0.77, "charge": -0.89, "hydrogen_bonds_accepted": 1, "angle_from_the_leaving_atom": 96}, {"atoms": "Si6–O13", "group": "OH₂", "length_ang": 2.37, "bond_order": 0.2, "charge": -0.75, "hydrogen_bonds_accepted": 0, "angle_from_the_leaving_atom": 176}]}, {"point": "intermediate 1", "what": "an adduct", "molecules": "Si₂H₁₀NO₇⁺ + 3 H₂O", "free_energy_at_25_C_kJ_per_mol": {"ωB97M-V": 25.5, "PBE0-D3(BJ)": 26.6, "r²SCAN-D4": 22.2, "LC-ωPBE-D3(BJ)": 27.5, "ωB97M-V in C-PCM": 17.4}, "energy_without_thermal_terms_by_ωB97M-V_kJ_per_mol": -57.5, "centre": "Si6", "centre's_charge": 1.87, "centre's_neighbours": [{"atoms": "Si6–N5", "group": "NH₂(Si), which leaves", "length_ang": 1.978, "bond_order": 0.43, "charge": -0.96, "hydrogen_bonds_accepted": 0}, {"atoms": "Si6–O7", "group": "OH", "length_ang": 1.654, "bond_order": 0.74, "charge": -0.91, "hydrogen_bonds_accepted": 0, "angle_from_the_leaving_atom": 87}, {"atoms": "Si6–O8", "group": "OH", "length_ang": 1.652, "bond_order": 0.72, "charge": -0.9, "hydrogen_bonds_accepted": 1, "angle_from_the_leaving_atom": 88}, {"atoms": "Si6–O9", "group": "OH", "length_ang": 1.659, "bond_order": 0.71, "charge": -0.9, "hydrogen_bonds_accepted": 1, "angle_from_the_leaving_atom": 88}, {"atoms": "Si6–O13", "group": "OH₂", "length_ang": 1.863, "bond_order": 0.45, "charge": -0.71, "hydrogen_bonds_accepted": 0, "angle_from_the_leaving_atom": 177}]}, {"point": "saddle 2", "what": "Between the two ends of its descents, Si6–N5 breaks and H26 moves from O12 to O11.", "unstable_mode_per_cm": "462i", "that_mode_mostly_changes": ["O11–H26", "O12–H26"], "free_energy_at_25_C_kJ_per_mol": {"ωB97M-V": 36.0, "PBE0-D3(BJ)": 32.5, "r²SCAN-D4": 25.1, "LC-ωPBE-D3(BJ)": 36.8, "ωB97M-V in C-PCM": 31.3}, "energy_without_thermal_terms_by_ωB97M-V_kJ_per_mol": -41.4, "centre": "Si6", "centre's_charge": 1.87, "centre's_neighbours": [{"atoms": "Si6–N5", "group": "NH₂(Si), which leaves", "length_ang": 2.092, "bond_order": 0.37, "charge": -0.97, "hydrogen_bonds_accepted": 0}, {"atoms": "Si6–O7", "group": "OH", "length_ang": 1.659, "bond_order": 0.71, "charge": -0.89, "hydrogen_bonds_accepted": 1, "angle_from_the_leaving_atom": 90}, {"atoms": "Si6–O8", "group": "OH", "length_ang": 1.653, "bond_order": 0.75, "charge": -0.9, "hydrogen_bonds_accepted": 0, "angle_from_the_leaving_atom": 89}, {"atoms": "Si6–O9", "group": "OH", "length_ang": 1.658, "bond_order": 0.72, "charge": -0.9, "hydrogen_bonds_accepted": 1, "angle_from_the_leaving_atom": 85}, {"atoms": "Si6–O12", "group": "OH₂", "length_ang": 1.789, "bond_order": 0.5, "charge": -0.76, "hydrogen_bonds_accepted": 0, "angle_from_the_leaving_atom": 177}], "other_changing_bonds": [{"atoms": "O11–H26", "length_ang": 1.24, "bond_order": 0.39}, {"atoms": "O12–H26", "length_ang": 1.176, "bond_order": 0.45}]}, {"point": "the products' complex", "molecules": "SiH₆NO₃⁺ + SiH₄O₄ + 3 H₂O", "free_energy_at_25_C_kJ_per_mol": {"ωB97M-V": -35.4, "PBE0-D3(BJ)": -41.6, "r²SCAN-D4": -47.1, "LC-ωPBE-D3(BJ)": -32.2, "ωB97M-V in C-PCM": -44.2}, "energy_without_thermal_terms_by_ωB97M-V_kJ_per_mol": -118.3, "centre": "Si6", "centre's_charge": 1.95, "centre's_neighbours": [{"atoms": "Si6–N5", "group": "NH₃(Si), which leaves", "length_ang": 5.057, "bond_order": 0, "charge": -0.82, "hydrogen_bonds_accepted": 0}, {"atoms": "Si6–O7", "group": "OH", "length_ang": 1.621, "bond_order": 0.79, "charge": -0.93, "hydrogen_bonds_accepted": 0}, {"atoms": "Si6–O8", "group": "OH", "length_ang": 1.631, "bond_order": 0.75, "charge": -0.91, "hydrogen_bonds_accepted": 1}, {"atoms": "Si6–O9", "group": "OH", "length_ang": 1.633, "bond_order": 0.76, "charge": -0.91, "hydrogen_bonds_accepted": 0}, {"atoms": "Si6–O13", "group": "OH", "length_ang": 1.657, "bond_order": 0.69, "charge": -0.88, "hydrogen_bonds_accepted": 1}]}], "barrier": {"at_25_C_kJ_per_mol": {"ωB97M-V": 38.4, "PBE0-D3(BJ)": 41.7, "r²SCAN-D4": 37.2, "LC-ωPBE-D3(BJ)": 44.1, "ωB97M-V in C-PCM": 31.3}, "range_over_the_methods_kJ_per_mol": 12.8, "that_range_as_percent_of_ωB97M-V's_barrier": 33, "by_ωB97M-V_it_runs": "from the separate reactants to saddle 1", "its_parts_by_ωB97M-V_kJ_per_mol": {"energy_in_a_vacuum": -103.3, "the_continuum": 63.8, "zero_point_energy": 18.6, "thermal_enthalpy": -4.5, "minus_T_times_entropy": 63.8}, "the_same_rise_by_the_structures'_B3LYP-D4_kJ_per_mol": 42.7}, "rates": [{"celsius": 25, "barrier_by_ωB97M-V_kJ_per_mol": 38.4, "log10_of_the_rate_per_second_with_1_mol_per_L_of_etchant": {"ωB97M-V": 6.1, "PBE0-D3(BJ)": 5.5, "r²SCAN-D4": 6.3, "LC-ωPBE-D3(BJ)": 5.1, "ωB97M-V in C-PCM": 7.3}, "log10_of_the_dilute_rate_constant_from_the_separate_reactants_by_ωB97M-V_L_per_mol_s": 6.1}, {"celsius": 80, "barrier_by_ωB97M-V_kJ_per_mol": 49.8, "log10_of_the_rate_per_second_with_1_mol_per_L_of_etchant": {"ωB97M-V": 5.5, "PBE0-D3(BJ)": 5.0, "r²SCAN-D4": 5.7, "LC-ωPBE-D3(BJ)": 4.7, "ωB97M-V in C-PCM": 6.4}}, {"celsius": 160, "barrier_by_ωB97M-V_kJ_per_mol": 66.7, "log10_of_the_rate_per_second_with_1_mol_per_L_of_etchant": {"ωB97M-V": 4.9, "PBE0-D3(BJ)": 4.6, "r²SCAN-D4": 5.1, "LC-ωPBE-D3(BJ)": 4.3, "ωB97M-V in C-PCM": 5.5}}], "net_reaction": {"about": "That bond's reaction with the neutral reagent, between separate molecules in the continuum with no explicit water, each at 1 mol/L but for water, which is pure. Against eight measured equilibria, ωB97M-V's net reactions are 28 kJ/mol (109%) too favourable for the four in which HF replaces a borate's OH, and 6 (47%) off on average for the rest.", "smiles": "O + O[Si](O)(O)N[Si](O)(O)O >> N[Si](O)(O)O + O[Si](O)(O)O", "free_energy_at_25_C_kJ_per_mol": {"ωB97M-V": -41.4, "PBE0-D3(BJ)": -37.3, "r²SCAN-D4": -42.6, "LC-ωPBE-D3(BJ)": -37.7, "CCSD(T)": -40.2, "ωB97M-V in C-PCM": -44.0}, "energy_without_thermal_terms_by_ωB97M-V_kJ_per_mol": -20.2}, "other_saddles_or_held_points": {"about": "These are the structures' own B3LYP-D4 energies, with no thermal terms, above the reactants' complex. None is on the paths above.", "list": [{"between": ["the products' complex", "an adduct"], "is_a_saddle": true, "energy_kJ_per_mol": 30.7, "changing_bonds_ang": ["N–Si 2.35"]}, {"between": ["intermediate 1", "an adduct"], "is_a_saddle": true, "energy_kJ_per_mol": 32.6, "changing_bonds_ang": ["O–H 1.19", "O–H 1.22"]}]}, "starts_in_the_search": 10655, "series": ["Si(OH)₃ bound to N, in which what changes is the group that leaves", "M(OH)₃–NHM(OH)₃, in which what changes is the element M", "Si(OH)₃–NHSi(OH)₃ with each etchant"], "structures_ang": {"the separate cluster": ["O -0.896 0.297 1.940", "Si 0.588 0.713 1.385", "O 0.859 2.322 1.573", "O 1.784 0.120 2.341", "N 0.717 0.187 -0.244", "Si -0.351 -0.601 -1.319", "O -1.670 -0.917 -0.385", "O -0.733 0.260 -2.660", "O 0.286 -1.947 -2.003", "H -1.456 -0.188 1.298", "H 0.291 2.936 1.086", "H 1.889 -0.842 2.390", "H 1.627 0.395 -0.664", "H -2.486 -1.257 -0.782", "H -1.093 1.152 -2.542", "H 0.642 -2.630 -1.414"], "the reactants' complex": ["O 2.772 0.947 1.232", "Si 1.174 1.084 1.373", "O 0.759 2.617 1.699", "O 0.568 -0.043 2.354", "N 0.396 0.863 -0.264", "Si 0.486 -0.719 -1.209", "O 2.023 -1.006 -1.589", "O -0.135 -1.849 -0.240", "O -0.292 -0.444 -2.593", "O -1.854 -0.956 1.639", "O -2.933 0.088 -2.525", "O 3.776 -1.431 0.435", "O -2.420 1.107 -0.013", "H 3.194 0.072 1.031", "H 1.016 3.040 2.533", "H -0.369 -0.359 2.265", "H -0.630 1.087 -0.162", "H 2.687 -1.247 -0.895", "H -0.848 -1.659 0.422", "H -1.273 -0.281 -2.604", "H -2.533 -1.429 2.144", "H 0.750 1.609 -0.883", "H -2.298 -0.218 1.153", "H -3.523 -0.681 -2.583", "H -3.228 0.689 -3.228", "H 4.719 -1.453 0.205", "H 3.627 -2.205 1.003", "H -2.758 0.828 -0.896", "H -2.854 1.948 0.196"], "saddle 1": ["O 2.767 -2.160 0.982", "Si 2.998 -0.756 0.204", "O 4.304 -0.875 -0.751", "O 3.120 0.525 1.159", "N 1.537 -0.512 -0.868", "Si -0.202 -0.430 -0.160", "O 0.129 -1.334 1.167", "O -0.926 -1.130 -1.430", "O -0.251 1.191 -0.005", "O -2.505 2.351 0.907", "O -3.579 -1.702 -1.253", "O 1.959 2.775 0.492", "O -2.346 -0.411 0.850", "H 1.875 -2.251 1.373", "H 4.466 -1.681 -1.267", "H 2.753 1.427 0.904", "H 1.677 0.338 -1.434", "H -0.605 -1.478 1.785", "H -1.889 -1.346 -1.433", "H -1.062 1.664 0.314", "H 1.534 -1.268 -1.568", "H -2.439 2.889 1.712", "H -3.028 2.878 0.282", "H -4.199 -1.255 -1.851", "H -3.844 -2.636 -1.253", "H 1.110 2.352 0.229", "H 2.308 3.181 -0.318", "H -2.997 -0.853 0.263", "H -2.669 0.507 0.968"], "intermediate 1": ["O -1.649 -1.192 2.407", "Si -2.295 -1.884 1.087", "O -3.015 -3.244 1.602", "O -3.342 -0.991 0.220", "N -0.907 -2.178 -0.012", "Si 0.140 -0.610 -0.610", "O 1.097 -1.672 -1.442", "O 0.484 -0.291 0.973", "O -1.259 0.000 -1.262", "O -0.675 2.637 -1.982", "O 3.396 1.496 -0.326", "O 2.020 1.728 2.022", "O 1.113 0.835 -1.269", "H -0.815 -0.709 2.199", "H -3.665 -3.692 1.039", "H -2.885 -0.421 -0.439", "H -0.241 -2.829 0.423", "H 1.778 -1.282 -2.010", "H 1.019 0.489 1.252", "H -1.251 0.914 -1.616", "H -0.944 3.371 -1.407", "H -0.659 2.999 -2.883", "H -1.221 -2.662 -0.863", "H 3.108 1.607 0.611", "H 4.043 0.772 -0.320", "H 2.354 1.475 2.898", "H 1.609 2.599 2.148", "H 2.050 1.074 -0.926", "H 0.612 1.661 -1.512"], "saddle 2": ["O 1.371 -1.310 -2.259", "Si 1.820 -1.977 -0.835", "O 2.763 -3.286 -1.010", "O 2.589 -1.007 0.210", "N 0.214 -2.306 -0.147", "Si -1.008 -0.675 0.326", "O -0.983 -0.190 -1.260", "O -2.138 -1.736 0.900", "O 0.248 -0.179 1.287", "O -0.436 2.496 -1.887", "O -1.380 2.966 0.547", "O -2.117 0.673 0.720", "O 0.520 2.357 2.369", "H 2.008 -0.931 -2.885", "H 2.610 -3.906 -1.740", "H 1.947 -0.493 0.758", "H -0.325 -2.921 -0.769", "H -0.295 -0.569 -1.842", "H -1.951 -2.684 0.935", "H 0.223 0.712 1.709", "H 0.321 -2.838 0.726", "H -0.979 2.812 -2.626", "H -0.673 1.548 -1.776", "H -0.988 2.978 -0.375", "H -0.619 2.962 1.180", "H -1.794 1.801 0.641", "H -2.669 0.550 1.508", "H 1.447 2.636 2.297", "H 0.277 2.515 3.296"], "the products' complex": ["O 0.955 -2.233 0.882", "Si 0.229 -1.251 1.920", "O 0.383 -1.882 3.401", "O 0.620 0.315 1.858", "N -1.557 -1.288 1.526", "Si 1.221 1.472 -1.674", "O 1.470 0.223 -2.676", "O -0.364 1.618 -1.316", "O 1.847 2.742 -2.489", "O -1.858 -0.682 -1.195", "O -1.177 2.378 1.085", "O 0.393 -2.072 -1.701", "O 1.958 1.287 -0.202", "H 0.783 -2.203 -0.104", "H 0.330 -1.327 4.194", "H 1.191 0.669 1.118", "H -1.972 -2.215 1.691", "H 1.140 -0.667 -2.392", "H -0.652 1.999 -0.435", "H 1.829 3.620 -2.080", "H -2.720 -0.657 -1.637", "H -1.437 0.200 -1.339", "H -1.746 -1.047 0.518", "H -0.909 3.262 1.380", "H -2.102 -0.623 2.092", "H -0.541 -1.746 -1.659", "H 0.382 -2.894 -2.215", "H -0.625 1.756 1.600", "H 2.926 1.247 -0.150"]}, "run_times": ["search by a learned potential (OrbMol-v2) plus a model of solvation (29 atoms): 753 s on 32 vCPUs (AMD EPYC).", "convergence of saddles, with the descents to their ends, by B3LYP-D4 in C-PCM water, in PySCF, 4 runs (29 atoms): 548 to 889 s each on 8 vCPUs (AMD EPYC, Intel Xeon).", "relaxation of the lowest candidates by B3LYP-D4 in C-PCM water, in PySCF, 4 runs (16 to 29 atoms): 183 to 556 s each on 8 vCPUs (AMD EPYC, Intel Xeon).", "vibrations by B3LYP-D4 in C-PCM water, in PySCF, 5 runs (29 atoms): 566 to 872 s each on 32 vCPUs (AMD EPYC, Intel Xeon).", "search by a learned potential (OrbMol-v2) plus a model of solvation, 2 runs (13 to 16 atoms): 177 to 310 s each on 16 vCPUs (AMD EPYC).", "vibrations by B3LYP-D4 in C-PCM water, in PySCF (16 atoms): 183 s on 16 vCPUs (AMD EPYC).", "relaxation of the lowest candidates by B3LYP-D4 in C-PCM water, in PySCF, 4 runs (3 to 13 atoms): 17 to 107 s each on 4 vCPUs (AMD EPYC).", "vibrations by B3LYP-D4 in C-PCM water, in PySCF, 4 runs (3 to 13 atoms): 7 to 149 s each on 4 vCPUs (AMD EPYC, Intel Xeon).", "search by a learned potential (OrbMol-v2) plus a model of solvation, 3 runs (3 to 10 atoms): 10 to 237 s each on 4 vCPUs (AMD EPYC).", "def2-TZVPD single points in PySCF, in four functionals in SMD water, and in ωB97M-V also in C-PCM and a vacuum, 5 runs (29 atoms): 604 to 770 s each on 8 vCPUs (AMD EPYC, Intel Xeon).", "def2-TZVPD single points in PySCF, in four functionals in SMD water, and in ωB97M-V also in C-PCM and a vacuum, 5 runs (3 to 16 atoms): 18 to 315 s each on 4 vCPUs (AMD EPYC, Intel Xeon)."]}